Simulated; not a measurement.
{"formula": "Ba4Nb2O9", "space_group": "P-3m1", "property": "dielectric response", "method": {"name": "r²SCAN perturbation theory, at 0 K", "program": "dft", "known_error": "In our tests against measurements, in r²SCAN, electronic permittivities under 5, in transition metals' compounds, were typically 10% off (4 crystals)."}, "notes": ["The indices and the reflectance, at normal incidence, hold well below the gap and above the vibrations, and the polarisability is by Clausius and Mossotti's relation. A single permittivity is a mean over directions, and the single index and the reflectance follow from the mean electronic permittivity. The principal indices are listed lowest first, and the birefringence is their spread.", "Tensors have x along a and y in the plane of a and b, and a Born tensor is that of the atom at its site's listed position, with a row for each direction of the field. An element's sites are numbered in the structure's order.", "The listed frequencies are harmonic, at Γ and transverse, with each degenerate set given once, and a negative one is imaginary. Stability away from Γ wasn't calculated.", "The remaining notes are on the crystal's structure and ground state.", "In a wide-gap oxide of Ti, V, Nb, Ta, Mo or W, the gap in r²SCAN is typically 0 to 15% below the measured edge of absorption, by our tests."], "caution": "The crystal's structure or ground state is in some doubt; see the notes after the results.", "values": {"static_permittivity": null, "electronic_permittivity": 4.06, "ionic_permittivity": null, "refractive_index": 2.01, "principal_refractive_indices": [1.94, 2.05, 2.05], "birefringence": 0.11, "reflectance_below_the_gap": 0.113, "electronic_polarisability_Å3_per_formula_unit": 30.6, "static_permittivity_tensor": null, "electronic_permittivity_tensor": [[4.2, 0, 0], [0, 4.2, 0], [0, 0, 3.76]], "born_charges_e": [{"site": "Ba1", "mean": 2.62, "tensor": [[3.02, 0, 0], [0, 3.02, 0], [0, 0, 1.83]]}, {"site": "Ba2", "mean": 3.41, "tensor": [[2.68, 0, 0], [0, 2.68, 0], [0, 0, 4.88]]}, {"site": "Ba3", "mean": 2.62, "tensor": [[2.82, 0, 0], [0, 2.82, 0], [0, 0, 2.23]]}, {"site": "Nb", "mean": 6.01, "tensor": [[6.7, 0, 0], [0, 6.7, 0], [0, 0, 4.62]]}, {"site": "O1", "mean": -2.73, "tensor": [[-1.83, 0, 0], [0, -3.96, -1.1], [0, -0.92, -2.39]]}, {"site": "O2", "mean": -2.52, "tensor": [[-3.11, 0.76, -1.07], [0.76, -2.23, 0.62], [-0.94, 0.54, -2.21]]}], "infrared_active_frequencies_cm-1": [-70, 96, 98, 101, 129, 133, 165, 167, 237, 311, 382, 425, 449, 523, 615, 787], "permittivity_that_each_adds": null, "other_optical_frequencies_cm-1": [-96, 52, 74, 104, 112, 228, 231, 262, 319, 388, 634, 818], "highest_polar_longitudinal_frequency_cm-1": 815}, "structure": {"cell": {"a": 5.941, "c": 8.32}, "sites": [["Ba", "1a", 0, 0, 0], ["Ba", "1b", 0, 0, 0.5], ["Ba", "2d", "1/3", "2/3", 0.2539], ["Nb", "2d", "1/3", "2/3", 0.8375], ["O", "3e", 0.5, 0, 0], ["O", "6i", 0.1747, 0.8253, 0.7251]], "relaxed_in": "r²SCAN", "starting_structure": "a calculated one from the Materials Project"}, "ground_state": {"method": "r²SCAN", "program": "dft", "energy_above_hull_meV_per_atom": 26, "magnetic_order": "none"}, "notes_on_the_results": {"notes": ["The static permittivity is too unsure to count as a result. A vibration at Γ is imaginary, at 96i cm⁻¹, so in r²SCAN the crystal would distort, unless zero-point motion or heat holds it. The ions' response holds only at a minimum. Moving the atoms along the vibration at 96i cm⁻¹ would lower the space group to P321. From the electrons and the real vibrations alone, the static permittivity would be 25.4 in the plane of a and b and 12.9 along c, with a mean of 21.2.", "The lowest optical vibration's kinetic energy is 100% O, and the highest one's 94% O.", "By site, the lowest vibration's kinetic energy is 85% O2 and 15% O1.", "The structure's symmetry forbids piezoelectricity.", "The remaining notes are on the crystal's structure and ground state.", "The crystal lies 26 meV per atom above another structure of this formula, one from the Materials Project in space group P6_3/m."]}, "run_times": {"this_property": ["r²SCAN DFPT Γ-point phonons, permittivity and Born charges with their ground state (15 atoms, 36 k-points, further k-points of its own for the field's response): 33 s on 16 vCPUs (AMD EPYC)."]}}